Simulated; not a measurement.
{"formula": "Ga2SnTe", "space_group": "I-42d", "property": "effective masses", "method": {"name": "r²SCAN+rVV10 without spin–orbit coupling or phonons, as the bare bands' conductivity masses, averaged over each edge's carriers at 300 K", "program": "The DFT code and BoltzTraP2 26.3.1", "known_error": "In our tests against HSE06 with spin–orbit coupling, r²SCAN's mean masses were 8% off for the electrons of 12 semiconductors and 13% off for the holes of nine, which were mostly too light."}, "notes": ["A carrier's mass is the harmonic mean over directions.", "The distance to the next band is the least at one k-point, among the states within 0.1 eV of the edge.", "A density-of-states mass gives the effective density of states at 300 K, and can lie under the conductivity mass where a band isn't parabolic.", "Spin–orbit coupling on its heavy atoms can change the masses markedly.", "The remaining notes are on the crystal's structure and ground state.", "The ground state's two gaps alone don't show whether spin–orbit coupling has inverted the bands.", "With spin–orbit coupling a gap in r²SCAN+rVV10 is usually too narrow, unless the bands are inverted, so it needn't be nearer the real one than the gap without."], "caution": "The crystal's structure or ground state is in some doubt; see the notes after the results.", "structure": {"cell": {"a": 6.162, "c": 12.424}, "sites": [["Ga", "8d", 0.2318, 0.25, 0.125], ["Sn", "4a", 0, 0, 0], ["Te", "4b", 0, 0, 0.5]], "relaxed_in": "r²SCAN+rVV10", "starting_structure": "a calculated one from the Alexandria database"}, "values": {"electron_mass_mₑ": 0.035, "electron_masses_by_direction_mₑ": {"in the ab plane": 0.036, "along c": 0.033}, "electron_density_of_states_mass_mₑ": 0.03, "effective_density_of_conduction_states_at_300_K_per_cm3": 1.3e+17, "conduction_bottom_at": "Γ", "distance_to_the_next_conduction_band_eV": 0.63, "hole_mass_mₑ": 0.36, "hole_masses_by_direction_mₑ": {"in the ab plane": 0.36, "along c": 0.35}, "hole_density_of_states_mass_mₑ": 0.69, "effective_density_of_valence_states_at_300_K_per_cm3": 1.4e+19, "valence_top_at": "Γ", "distance_to_the_next_valence_band_eV": 0.0}, "ground_state": {"method": "r²SCAN+rVV10", "program": "dft", "energy_above_hull_meV_per_atom": 41, "magnetic_order": "none"}, "notes_on_the_results": {"notes": ["The remaining notes are on the crystal's structure and ground state.", "In r²SCAN+rVV10, a gap as narrow as this crystal's is often half the real one, or less."]}, "run_times": {"this_property": ["r²SCAN+rVV10 single point with band energies (8 atoms, 5×5×5 k-mesh, bands at 30 k-points): 33 s on 4 vCPUs (AMD EPYC).", "r²SCAN+rVV10 single point with band energies, 5 runs (8 atoms, 5×5×5 k-mesh): from 24 s (bands at 125 k-points) to 51 s (bands at 252 k-points) on 16 vCPUs, summing to 2.7 min.", "BoltzTraP2, band interpolation and Boltzmann transport (8 atoms, 5 bands, 623 irreducible k-points): 13 s on 4 vCPUs (Intel Xeon).", "Together these used 47 vCPU-minutes."]}}